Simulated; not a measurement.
{"formula": "BaYAuTe2Se", "space_group": "Cmcm", "property": "Seebeck coefficient against doping and temperature", "of": {"carriers": "electrons"}, "method": {"name": "Boltzmann equation at a constant relaxation time, on r²SCAN's bands with spin–orbit coupling and without rVV10", "program": "The DFT code and BoltzTraP2 26.3.1", "known_error": "In our tests on 18 doped crystals with gaps under 1 eV in r²SCAN, it missed 76 measured coefficients by 24 μV/K in the median, and nine in ten by under 100. Our checks add no k-points between the lines that a note describes, so a value can occasionally be off by several times what they show, above all where many bands cross near an edge, as in a supercell."}, "notes": ["Each mass is that of one parabolic band with as many electrons and the same conductivity or Seebeck coefficient. Those are of the electrons alone, and count the undoped crystal's own among them.", "The values without an axis are for grains of all orientations side by side.", "While one sign of carrier conducts, the coefficient depends on how the relaxation time changes with energy, and not on its length. The second set of values has scattering in proportion to the density of states, which in doped crystals missed measurements by more, nearly always falling short, and sometimes had the wrong sign.", "The highest power factor is sought among the dopings of 10¹⁷ to 10²¹ per cm³ that give the coefficient the carriers' own sign, and leave the Fermi level within 0.5 eV of the gap.", "Doping only moves the Fermi level in the static crystal's bands, which is crude at 10²¹ per cm³. Phonon drag and polarons are left out, and whether the crystal can be so doped or so heated isn't calculated.", "The remaining notes are on the crystal's structure and ground state.", "Without spin–orbit coupling, a narrow gap in r²SCAN+rVV10 of a compound of Sb, Te, Hg or Tl can be too wide as well as too narrow.", "With spin–orbit coupling a gap in r²SCAN+rVV10 is usually too narrow, so it needn't be nearer the real one than the gap without."], "caution": "Some of these results are doubtful; see the notes after them.", "values": {"net_doping_per_cm3": [1e+18, 1e+19, 1e+20, 1e+21], "seebeck_coefficient_microvolt_per_K": {"300 K": [-454, -260, -99, -31], "600 K": [-552, -356, -175, -59], "900 K": [-530, -417, -229, -84]}, "seebeck_coefficient_with_scattering_by_density_of_states_microvolt_per_K": {"300 K": [-408, -215, -61, -19], "600 K": [-492, -296, -115, -33], "900 K": [-400, -346, -161, -47]}, "seebeck_coefficient_by_axis_microvolt_per_K": {"a": {"300 K": [-458, -264, -104, -35], "600 K": [-562, -366, -186, -67], "900 K": [-556, -430, -243, -93]}, "b": {"300 K": [-460, -265, -99, -15], "600 K": [-546, -349, -163, -32], "900 K": [-474, -396, -205, -51]}, "c": {"300 K": [-441, -247, -85, -20], "600 K": [-530, -333, -152, -42], "900 K": [-497, -388, -202, -64]}}, "conductivity_over_relaxation_time_1e18_per_ohm_m_s": {"300 K": [0.043, 0.43, 4.1, 33], "600 K": [0.041, 0.41, 4.0, 32], "900 K": [0.043, 0.38, 3.7, 31]}, "conductivity_over_relaxation_time_by_axis_1e18_per_ohm_m_s": {"a": {"300 K": [0.073, 0.73, 7.4, 72], "600 K": [0.074, 0.74, 7.4, 71], "900 K": [0.081, 0.74, 7.3, 70]}, "b": {"300 K": [0.025, 0.25, 2.5, 13], "600 K": [0.024, 0.24, 2.3, 12], "900 K": [0.024, 0.21, 2.0, 12]}, "c": {"300 K": [0.03, 0.29, 2.5, 13], "600 K": [0.025, 0.24, 2.2, 12], "900 K": [0.023, 0.21, 1.9, 12]}}, "undoped_seebeck_coefficient_microvolt_per_K": {"600 K": 146, "900 K": 59}, "undoped_seebeck_coefficient_with_scattering_by_density_of_states_microvolt_per_K": {"600 K": 434, "900 K": 248}, "undoped_seebeck_coefficient_by_axis_microvolt_per_K": {"a": {"600 K": 113, "900 K": -16}, "b": {"600 K": 273, "900 K": 209}, "c": {"600 K": 95, "900 K": 105}}, "undoped_conductivity_over_relaxation_time_1e18_per_ohm_m_s": {"600 K": 0.00063, "900 K": 0.02}, "undoped_conductivity_over_relaxation_time_by_axis_1e18_per_ohm_m_s": {"a": {"600 K": 0.0011, "900 K": 0.035}, "b": {"600 K": 0.00043, "900 K": 0.014}, "c": {"600 K": 0.00035, "900 K": 0.011}}, "undoped_carriers_of_each_sign_per_cm3": {"600 K": 6200000000000000.0, "900 K": 2.3e+17}, "fermi_level_above_the_conduction_band_bottom_eV": {"300 K": [-0.07, -0.01, 0.1, 0.37], "600 K": [-0.2, -0.08, 0.07, 0.36], "900 K": [-0.35, -0.17, 0.03, 0.35]}, "conductivity_mass_in_electron_masses": {"300 K": [0.66, 0.66, 0.68, 0.86], "600 K": [0.69, 0.69, 0.71, 0.88], "900 K": [0.73, 0.73, 0.75, 0.91]}, "seebeck_mass_in_electron_masses": {"300 K": [0.74, 0.74, 0.77, 1.0], "600 K": [0.79, 0.79, 0.83, 1.0], "900 K": [0.85, 0.86, 0.88, 0.98]}, "highest_power_factor_over_relaxation_time_1e10_W_per_m_K2_s": {"300 K": 4.1, "600 K": 14, "900 K": 25}, "doping_at_that_power_factor_per_cm3": {"300 K": 6e+19, "600 K": 4e+20, "900 K": 4e+20}, "seebeck_coefficient_at_that_power_factor_microvolt_per_K": {"300 K": -125, "600 K": -100, "900 K": -131}, "gap_of_these_bands_eV": 0.88}, "structure": {"cell": {"a": 4.404, "b": 14.758, "c": 10.931}, "sites": [["Ba", "4c", 0, 0.2613, 0.25], ["Y", "4a", 0, 0, 0], ["Au", "4c", 0, 0.5304, 0.25], ["Te", "8f", 0, 0.3569, 0.5513], ["Se", "4c", 0, 0.9268, 0.25]], "relaxed_in": "r²SCAN+rVV10", "starting_structure": "a calculated one from the Open Quantum Materials Database"}, "ground_state": {"method": "r²SCAN+rVV10", "program": "dft", "energy_above_hull_meV_per_atom": 39, "magnetic_order": "none"}, "notes_on_the_results": {"notes": ["The undoped crystal's own electrons and holes change the coefficient by 10 μV/K or more up to 10¹⁸ per cm³ at 900 K, and the second set's often at heavier doping and lower temperature too. Those values hang on the gap, and on giving electrons and holes the same relaxation time. r²SCAN usually makes a gap too narrow. HSE06 gives these bands a gap of 1.18 eV.", "The bands have a gap of 0.88 eV, against a gap of 0.99 eV without spin–orbit coupling.", "Within 0.3 eV of their bottom, the conduction bands have minima at the zone-boundary point k = (0, 1, 0) (one valley). Here k is in the reciprocal axes of the conventional cell. Valleys with a barrier of under 15 meV between them count as one. Where two bands cross, the interpolation can make the crossing look like a valley.", "The sums count the calculated bands' states within 1.2 eV of the band edges, with BoltzTraP2's limit on the Fermi function's argument (fd._FD_XMAX) set to 60. For the second set, our script finds the mean squared velocity at each energy in bins of 0.005 meV, on up to eight randomly shifted k-meshes.", "BoltzTraP2 interpolated the bands from 364 k-points that symmetry leaves distinct, and misses further points near the edges by about 1 meV. The crystal's lattice planes lie up to 10.9 Å apart, so each k-point near a band edge was put on a line of 12 across the zone, at right angles to those planes. As a check, the sums were repeated with lines of half as many, and with a Fourier series that is smoother from one line to the next, each time with other random shifts. That changes the given tables of Seebeck coefficients and conductivities by 3% or less, with a coefficient's size taken as at least 86 μV/K and at most 500.", "The undoped values hang on the gap, and the coefficient above all on the assumption that electrons and holes have the same relaxation time. At 600 K they hold only for a perfect crystal, since a real one's defects can outnumber so few carriers. At 300 K so few carriers cross the gap that they aren't given."]}, "run_times": {"this_property": ["r²SCAN single point, 2 runs (12 atoms): 13 s (45 k-points) and 21 s (120 k-points) on 4 vCPUs (AMD EPYC).", "r²SCAN single point with band energies (12 atoms, 80 k-points, bands at 71 k-points): 14 s on 16 vCPUs (AMD EPYC).", "r²SCAN single point with band energies (12 atoms, 80 k-points, bands at 15 k-points): 20 s on 4 vCPUs (AMD EPYC).", "r²SCAN+SOC single point with band energies, 4 runs (12 atoms, 81 k-points): from 19 s (bands at 4 k-points) to 1.7 min (bands at 82 k-points) on 16 vCPUs (Intel Xeon), summing to 4.0 min.", "r²SCAN+SOC single point with band energies (12 atoms, 81 k-points, bands at 209 k-points): 3.2 min on 16 vCPUs (Intel Xeon).", "BoltzTraP2, band interpolation and Boltzmann transport, 3 runs (12 atoms, 8 bands): from 14 s (364 irreducible k-points) to 20 s (275 irreducible k-points) on 4 vCPUs (AMD EPYC), summing to 52 s.", "BoltzTraP2, band interpolation and search for valleys (12 atoms, 8 bands, 161 irreducible k-points): 6 s on 4 vCPUs (Intel Xeon).", "Together these used 2.1 vCPU-hours."]}}